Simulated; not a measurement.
{"formula": "AuSn3P2", "space_group": "I4/mmm", "property": "orbital make-up of the electronic states", "method": {"name": "r²SCAN, with Löwdin's projections of the states", "program": "our DFT code", "known_error": "In our tests on 61 crystals, our DFT code and VASP agreed within 0.05 eV on a centre and 1 point on a share nine times in ten, but another choice of orbitals often changes a share by 10 to 60% of itself, and typically moves a centre by 0.1 eV, or by 0.3 for an early metal's d and 0.7 for a metal's p."}, "notes": ["Our DFT code projects the states on free atoms' orbitals, made orthogonal by Löwdin's method, and our own script averages over energy, so counts and shares are approximate.", "A shell's centre is the mean energy of the middle 80% of its filled states, over all its element's atoms, and its marks are the means around their 10% and 90% points. Its count includes its share of the bonds, so a formally empty shell has one too.", "Energies are from the Fermi level, and states are counted down to −12 eV, or −17 for Sn 5s, Sn 5p and P 3p. A shell may have gaps between its marks, so its centre is a mean and needn't be a level. Weight in a distant band can pull a mark far out, and the centre too.", "Densities of states are of both spins, and are converged to about 5%, except beside narrow peaks and in dips. Those at the Fermi level are averaged over about 0.1 eV, so beside a steep edge they take in its tail.", "The rest of the states lies in shells that aren't named, such as most elements' outer s, or in no orbital, as between the atoms. Most metals' empty p shells aren't projected on, so their neighbours' counts and shares take in part of that weight.", "These states are calculated without spin–orbit coupling, which would split Au 5d and Sn 5p."], "structure": {"cell": {"a": 3.956, "c": 16.817}, "sites": [["Au", "2a", 0, 0, 0], ["Sn", "2b", 0, 0, 0.5], ["Sn", "4e", 0, 0, 0.1677], ["P", "4e", 0, 0, 0.3284]], "relaxed_in": "r²SCAN", "starting_structure": "a calculated one from the Alexandria database"}, "values": {"filled_shells": {"Au 5d": {"electrons_per_atom": 9.6, "centre_eV": -5.14, "lower_mark_eV": -6.3, "upper_mark_eV": -3.9}, "Sn 5s": {"electrons_per_atom": 1.6, "centre_eV": -6.89, "lower_mark_eV": -10.8, "upper_mark_eV": -1.6}, "Sn 5p": {"electrons_per_atom": 2.2, "centre_eV": -4.16, "lower_mark_eV": null, "upper_mark_eV": -0.8}, "P 3p": {"electrons_per_atom": 3.7, "centre_eV": -3.32, "lower_mark_eV": -7.5, "upper_mark_eV": -0.9}}, "states_at_the_fermi_level_per_eV_per_atom": 0.4, "mean_states_per_eV_per_atom_in_ranges_from_the_fermi_level": {"−1.5 to 0 eV": 0.39, "−0.3 to 0 eV": 0.39, "0 to 0.3 eV": 0.4, "0 to 1.5 eV": 0.36}, "shares_at_the_fermi_level_percent": {"Sn 5p": 39, "P 3p": 33, "Sn 5s": 15, "Au 5d": 3, "the rest": 10}, "states_at_the_fermi_level_per_eV_per_atom_of_its_element": {"Au 5d": 0.072, "Sn 5s": 0.12, "Sn 5p": 0.31, "P 3p": 0.39}}, "ground_state": {"method": "r²SCAN", "program": "our DFT code", "energy_above_hull_meV_per_atom": 61, "magnetic_order": "none"}, "notes_on_the_results": {"notes": ["Part of Sn 5p lies far down, among the s bands, which pull its lower mark down to −10.5 eV, so that isn't given as a value.", "Within 1.5 eV of the Fermi level the density of states, per eV and atom and averaged over about 0.1 eV, is highest (0.47) at −1.45 eV. Within 1.5 eV of the Fermi level it is lowest (0.29) at +1.35 eV."]}, "run_times": {"this_property": ["Our DFT code, r²SCAN single point with density of states (6 atoms, 9×9×9 k-mesh, 17×17×17 k-mesh for the density of states): 12 s on 16 vCPUs (AMD EPYC)."]}}